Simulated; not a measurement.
{"title": "A matched pair for the selective deposition of HfO₂: HfCp(NMe₂)₃, with MeSO₃H as the inhibitor, on Ru(0001) and on HfO₂", "precursor": "HfCp(NMe₂)₃ [(cyclopentadienyl)tris(dimethylamido)hafnium]", "inhibitor": "MeSO₃H [methanesulfonic acid]", "co-reactant": "H₂O [water]", "series": ["Selective deposition: HfCp(NMe₂)₃ [(cyclopentadienyl)tris(dimethylamido)hafnium], after each inhibitor, on two surfaces. The first is bare Ru(0001), and the second is amorphous HfO₂ with 6.7 OH per nm²"], "method": "Plane-wave PAW DFT, on periodic slabs. Learned potentials quenched any glass and proposed the poses and paths, and r²SCAN+rVV10 refined the lowest, so it gives the structures, bond lengths and charges. The other functionals' energies are single points on those structures, with hybrids only where the slab has a gap. A lower pose or path may exist, and only a few sorts of first reaction were searched. On a layer those were up to three sorts at what is left of the surface, and one attack on the inhibitor.", "known_errors": "Such calculations failed our test of whether they predict a measured selectivity. A kinetic rule, which we fixed beforehand, turned their energies into a call of growth on one surface, on the other, or with no selectivity. It was right for 22 of 50 published cases (44%), where always saying “no selectivity” is right for 25. Of the 25 selective cases it got 6 and had 3 backwards, and it called 9 of the other 25 selective. Where all the functionals agreed it was right for 19 of 38. On 24 further cases it got 11, as does that same guess. This tests the slabs, the energies and that rule together, and says nothing of any one energy's accuracy. The simpler comparisons of rates that are given here weren't tested themselves, and neither they nor the methods' agreement should be read as a forecast of whether or where a film grows. Each surface is one small, ideal patch, which is taken to stay as it is. A rate is that of the most reactive site that was found, however scarce, so a face with few such sites can seem as reactive as one with many. Steps, grain boundaries, dirt, later reactions, the precursor's decomposition in the gas and the growth of nuclei are left out, so a ratio of first steps' rates isn't a film's selectivity. This method's transition states missed our check against measurements: r²SCAN+rVV10 put 18 of 19, mostly of small molecules on silicon and metals, lower against the gas than experiments do, and was off by 0.38 eV on average (76% of their mean size, or 3.7 decades in a rate at 250 °C), and rev-vdW-DF2 by 0.30 eV (59%). A second check judged r²SCAN+rVV10's mean errors by pass marks that we fixed beforehand. Its measurements are mostly of small molecules, and its desorptions mostly of weakly bound ones, near 200 K. The 55 free-energy barriers to desorption from metals were 22% off, mostly too high, which passes, but is no better than guessing one value for all (rev-vdW-DF2 was 30% off, mostly too low, and misses). Without Au and Ag r²SCAN+rVV10's error is 32%, which would miss. The 31 on bare oxides and graphite were 18% off, which passes (rev-vdW-DF2 was 29% off, and misses). The 20 prefactors of desorption were 1.5 decades off, mostly too high, which only just passes, but is no better than guessing one value for all. The 16 free-energy barriers to a first reaction on metals were 26% off, mostly too low, which misses (rev-vdW-DF2 was 26% off, mostly too low, and misses). The 14 free-energy barriers to a layer's decomposition on metals were 51% off, mostly too high, which misses, and is no better than guessing one value for all (rev-vdW-DF2 was 50% off, and misses). The worst was four times too high, in a perfect layer that left its fragments no free site, and 3 more layers gave no value. The 10 chances that a precursor reacts at a collision were 4.2 decades off, too high in 8, which misses, and is no better than guessing one value for all (rev-vdW-DF2 was 4.0 decades off, too high in 8, and misses). About half of those references are our estimates from the dose that saturates a face, whereas the calculation is for its best site. The 12 chances that H₂ or CH₄ reacts at a collision with a metal were 1.6 decades off, too high in 12, which passes (rev-vdW-DF2 was 1.0 decades off, too high in 10, and passes). The 43 full layers' densities were 27% off, which misses. On metals the outcome was right for 42 of 43 molecules that react on heating, and 18 of 27 that leave whole, which misses. Another 5 of its slowest cases hadn't ended. No rate was checked for a precursor of Mo, Ru or Hf, on a native oxide, or for any precursor on a layer.", "definitions": "Energies are electronic ones, in eV, with no zero-point term. A binding energy, a top and a reaction energy count from the surface and the molecule apart, and are negative where they lie lower. A reaction's top is its highest saddle, or what stands in for one, and its products may lie higher still. Its barrier is that top above the whole molecule's bound state, as it's given. No barrier was searched between that state and the gas or a path's start, so the desorption barrier is taken as the binding's size. A reaction's values are those of the site where its path was followed, and its product may lie lower at another. A table of the fastest reaction's rates takes each method's own fastest at each temperature. But on a layer each reaction's way in from the gas was followed too, and gives the top where it's the harder step. A layer's loss counts from the intact layer, with any co-reactant apart. It's that of one of the better-held molecules, so a weaker one may go sooner, and the last ones later. A method that has no value for it is given r²SCAN+rVV10's in the fates. Those and the uptakes are a freshly dosed layer's, before any co-reactant. A star marks what is bound to the surface, and ·H a molecule or ligand that has taken up a hydrogen.", "rates": {"about": "Rates are by transition-state theory, from each named method's energies on r²SCAN+rVV10's structures, with a value for each temperature. The spread is the range of the methods' logarithms. rev-vdW-DF2 and optB88-vdW are close kin, so their agreement shows little. Gases are ideal, with their translation, rigid rotation, symmetry number and spin. Calculated vibrations are r²SCAN+rVV10's harmonic ones, of the whole molecule and of the surface's light atoms that it engages. A small imaginary one counts as real, and any under 50 cm⁻¹ is raised to that. Estimated vibrations come from a rule of ours, which turns a gas's rigid motions into soft vibrations and is fitted to calculated ones, so their prefactors are only typical ones. On 919 calculated states, most of them outside that fit, it misses the free energy's thermal part by 12% on average (about 13-fold in a rate at 280 °C), and by far more with bulky ligands, so it's shifted to match a like calculated state where there is one. For a bulky precursor that is bonded or reacting on an insulator's layer, that shift instead comes from fits of ours to how tightly its structure is held, made on about 4,000 calculated states. With each face left out in turn, they miss those states' thermal part by 5% on average (about threefold in a rate at 250 °C). They're less sure in the most crowded states, and at a top that is no saddle. On a conductor's layer the same fits are used, and are less sure, since they were made on insulators. They're corrected there by half of their mean miss on the clean face, for that precursor or else for others. Every site is taken to cover 0.2 nm², to match the calculated one, to ignore its neighbours and to trap each molecule that strikes it while it's empty. Desorption follows from that by detailed balance. “At once” marks a constant over kT/h, about 10¹³ s⁻¹, where this theory fails and no spread is given. A reaction's rate is how fast an unreacted site is converted for good, if that were its only reaction. A product can fall back until its by-product leaves, or until a further step uses it up, which is assumed to take a second. Only the time that a site spends unreacted is counted, so a rate can exceed that step's. A reaction with no barrier, whose product lies below the bound molecule, is taken straight from the gas, with no wait as that molecule, so its rate is an upper limit. A layer's group that leaves as a molecule counts as lost only once it's in the gas. An H atom that splits off an arriving molecule on a metal is assumed not to return. The rate includes the wait for a molecule, so it can't exceed the collisions, and methods that all reach that limit may still differ on the barrier. Tunnelling, other conformers and a weakly bound molecule's free gliding are left out, so the spread isn't the whole error. These are single steps on an ideal face, and not rates of growth.", "celsius": [150, 250, 350], "pressures_Pa": {"precursor": 10, "inhibitor": 100, "co-reactant": 100}}, "surfaces": {"Ru(0001)": {"is": "bare Ru(0001)", "work_function_eV": {"r²SCAN+rVV10": 5.15}}, "HfO₂": {"is": "amorphous HfO₂ with 6.7 OH per nm²", "note": "This is one patch of 1.2 nm² of one glass, whose sites differ from each other and from other patches'.", "slab's_band_edges_from_the_vacuum_eV": {"r²SCAN+rVV10": {"highest_filled": -5.69, "lowest_empty": -1.4}, "HSE06-D3(BJ)": {"highest_filled": -6.39, "lowest_empty": -1.07}}}}, "precursor_on_the_clean_surfaces": {"HfO₂": {"doubts": ["Some of these results are doubtful; see the notes after them."], "whole_molecule": {"held_by": "1 bond between its Hf and the face's O, 1 bond between its N and the face's Hf and 1 hydrogen bond between its N and the face's H", "shortest_distances_Å": {"its Hf to the face's O": 2.12, "its N to the face's Hf": 2.43, "its N to the face's H": 1.7}, "its_most_stretched_bond": "Hf–N, by 14%", "bader_charge_of_the_bound_molecule_e": 0.07, "binding_energy_eV": {"r²SCAN+rVV10": -1.75, "rev-vdW-DF2": -1.42, "optB88-vdW": -1.76, "HSE06-D3(BJ)": -1.78, "ωB97M-V": -1.88, "spread": "0.46 eV (26%)"}, "vibrations": "calculated"}, "fastest_reaction_by_r²SCAN+rVV10_at_250_C": {"equation": "O–H* + HfCp(NMe₂)₃ → O–Hf(C₅H₅)(NMe₂)₂* + HNMe₂", "doubts": ["Some of these results are doubtful; see the notes after them."], "sort": "exchange of its NMe₂ with the face's O–H", "lengths_at_its_top_Å": {"O–H, parting": 1.12, "Hf–O, forming": 2.11}, "reaction_energy_with_the_by_product_in_the_gas_eV": {"r²SCAN+rVV10": -1.68, "rev-vdW-DF2": -1.4, "optB88-vdW": -1.63, "HSE06-D3(BJ)": -1.87, "ωB97M-V": -1.83, "spread": "0.47 eV (28%)"}, "the_same_with_the_product_settled_to_a_lower_form_which_the_rates_do_not_use_eV": {"r²SCAN+rVV10": -1.89, "rev-vdW-DF2": -1.62, "optB88-vdW": -1.85, "HSE06-D3(BJ)": -2.09, "ωB97M-V": -2.02, "spread": "0.47 eV (25%)"}, "desorption_barrier_of_the_by_product_eV": {"r²SCAN+rVV10": 0.79, "optB88-vdW": 0.79, "HSE06-D3(BJ)": 0.6, "ωB97M-V": 0.87}, "vibrations": "calculated", "log10_prefactor_per_second_at_250_C": 12.5, "notes_on_the_results": {"doubts": ["Another proposed path, which might be lower, came to nothing in DFT."]}}, "other_reactions": [{"equation": "HfCp(NMe₂)₃ → Hf(C₅H₅)(NMe₂)₂* + NMe₂*", "doubts": ["Some of these results are doubtful; see the notes after them."], "notes_on_the_results": {"doubts": ["No barrier was found.", "At 250 °C its product mostly falls back.", "On its path the molecule comes near its periodic image, so the values include that contact.", "Its reaction energy is that of a lower form of the product, to which no way was calculated."]}}, {"equation": "O–H* + HfCp(NMe₂)₃ → O–Hf(NMe₂)₃* + CpH", "doubts": ["Some of these results are doubtful; see the notes after them."], "r²SCAN+rVV10": {"reaction_energy_with_the_by_product_in_the_gas_eV": -0.36, "the_same_with_the_product_settled_to_a_lower_form_which_the_rates_do_not_use_eV": -1.19}, "notes_on_the_results": {"doubts": ["On its path the molecule comes near its periodic image, so the values include that contact."]}}], "notes_on_the_results": {"doubts": ["The face has rearranged under the bound molecule, in that 1 of its Hf–O bonds parted. The binding includes that, and no barrier to it was searched for."]}}}, "inhibitor_on_the_clean_surfaces": {"Ru(0001)": {"cell": "1.01 nm², 64 atoms before the gas, 3×3 k-points and 540 eV", "doubts": ["Some of these results are doubtful; see the notes after them."], "whole_molecule": {"held_by": "2 bonds between its O and the face's Ru", "shortest_distances_Å": {"its O to the face's Ru": 2.29}, "its_most_stretched_bond": "O–H, by 6%", "bader_charge_of_the_bound_molecule_e": -0.06, "binding_energy_eV": {"r²SCAN+rVV10": -1.14, "rev-vdW-DF2": -0.86, "optB88-vdW": -0.89, "spread": "0.28 eV (25%)"}, "vibrations": "calculated", "desorption": {"log10_prefactor_per_second_at_250_C": 17.2, "log10_rate_constant_per_second": {"r²SCAN+rVV10": [4.0, 6.5, 8.2], "rev-vdW-DF2": [7.4, 9.3, 10.5], "optB88-vdW": [6.9, 8.9, 10.2], "spread": [3.4, 2.8, 2.3]}}}, "fastest_reaction_by_r²SCAN+rVV10_at_250_C": {"equation": "MeSO₃H → O₃SMe* + H*, by O–H scission", "sort": "scission of its O–H bond", "lengths_at_its_top_Å": {"O–H, parting": 1.18}, "bader_charge_of_the_gas's_atoms_at_its_end_e": -0.93, "reaction_energy_eV": {"r²SCAN+rVV10": -2.86, "rev-vdW-DF2": -2.37, "optB88-vdW": -2.39, "spread": "0.49 eV (17%)"}, "vibrations": "calculated"}, "other_reactions": [{"equation": "MeSO₃H → CH₃O₃S* + H*, by C–H scission", "doubts": ["Some of these results are doubtful; see the notes after them."], "r²SCAN+rVV10": {"reaction_energy_eV": -1.9}, "notes_on_the_results": {"doubts": ["Its reaction energy is that of a lower form of the product, to which no way was calculated."]}}, {"equation": "MeSO₃H → CH₃SO₂* + HO*", "no_result": "DFT followed it, but its top, its product or its rate was unsound, so its values are left out. As calculated it wasn't clearly faster than those that are given, though it might be."}], "notes_on_the_results": {"doubts": ["The search for poses also met a reacted state (MeSO₃H → CH₃SO₂* + HO*) at about -3.3 eV in r²SCAN+rVV10, below the bound molecule and every product on the surface that is given. No path to it is given, so the molecule may be held more firmly than these values and rates suggest."]}}, "HfO₂": {"whole_molecule": {"held_by": "1 hydrogen bond between its H and the face's O and 1 hydrogen bond between its O and the face's H", "shortest_distances_Å": {"its H to the face's O": 1.44, "its O to the face's H": 2.26}, "its_most_stretched_bond": "O–H, by 9%", "bader_charge_of_the_bound_molecule_e": -0.08, "binding_energy_eV": {"r²SCAN+rVV10": -1.21, "rev-vdW-DF2": -1.04, "optB88-vdW": -1.2, "HSE06-D3(BJ)": -1.32, "ωB97M-V": -1.21, "spread": "0.28 eV (23%)"}, "vibrations": "calculated", "desorption": {"log10_rate_constant_per_second": {"r²SCAN+rVV10": [4.2, 6.8, 8.6], "rev-vdW-DF2": [6.1, 8.4], "optB88-vdW": [4.2, 6.8, 8.6], "HSE06-D3(BJ)": [2.9, 5.8, 7.7], "ωB97M-V": [4.1, 6.7, 8.5]}}}, "fastest_reaction_by_r²SCAN+rVV10_at_250_C": {"equation": "OH* + MeSO₃H → O₃SMe* + H₂O (one of its paths)", "doubts": ["Some of these results are doubtful; see the notes after them."], "sort": "condensation of its O–H with the face's O–H group", "lengths_at_its_top_Å": {"O–H, parting": 1.55, "H–O, forming": 1.02, "Hf–O, forming": 3.07}, "reaction_energy_with_the_by_product_in_the_gas_eV": {"r²SCAN+rVV10": -1.02, "rev-vdW-DF2": -0.94, "optB88-vdW": -0.99, "HSE06-D3(BJ)": -1.17, "ωB97M-V": -1.06, "spread": "0.23 eV (23%)"}, "the_same_with_the_product_settled_to_a_lower_form_which_the_rates_do_not_use_eV": {"r²SCAN+rVV10": -1.36, "rev-vdW-DF2": -1.17, "optB88-vdW": -1.28, "HSE06-D3(BJ)": -1.43, "ωB97M-V": -1.43, "spread": "0.26 eV (19%)"}, "desorption_barrier_of_the_by_product_eV": {"r²SCAN+rVV10": 1.07, "rev-vdW-DF2": 0.94, "optB88-vdW": 0.98, "HSE06-D3(BJ)": 0.89, "ωB97M-V": 1.01, "spread": "0.18 eV (17%)"}, "vibrations": "calculated and estimated", "log10_prefactor_per_second_at_250_C": 12.7, "notes_on_the_results": {"doubts": ["Another proposed path, which might be lower, came to nothing in DFT."]}}, "other_reactions": [{"equation": "MeSO₃H → O₃SMe* + H*, by O–H scission", "r²SCAN+rVV10": {"reaction_energy_eV": -2.15}, "notes_on_the_results": {"doubts": ["No barrier was found."]}}, {"equation": "OH* + MeSO₃H → O₃SMe* + H₂O (one of its paths)", "r²SCAN+rVV10": {"reaction_energy_with_the_by_product_in_the_gas_eV": -0.12, "the_same_with_the_product_settled_to_a_lower_form_which_the_rates_do_not_use_eV": -1.05}, "notes_on_the_results": {"doubts": ["No barrier was found."]}}]}}, "inhibitor_layers": {"Ru(0001)": {"form": "a layer of CH₃SO₃ from MeSO₃H, held by O–Ru bonds (MeSO₃H → CH₃SO₃* + ½ H₂)", "molecules_in_the_cell": 9, "molecules_per_nm2": 5.7, "height_Å": 4.8, "bonds_to_the_face": {"O–Ru": {"for_each_molecule": 2.8, "mean_Å": 2.18}}, "share_of_the_face_hidden_from_above": 0.99, "widest_opening_from_above_Å": 0.2, "widest_opening_with_one_missing_Å": 2.5, "energy_of_adding_the_first_eV": {"r²SCAN+rVV10": -2.24, "rev-vdW-DF2": -1.87, "optB88-vdW": -1.96, "spread": "0.37 eV (17%)"}, "loss_by_heat": {"doubts": ["An acid's layer on a metal may also decompose by C–H scission, which wasn't searched, and so may go far sooner than this.", "Some of these results are doubtful; see the notes after them."], "vibrations": "calculated and estimated", "log10_rate_of_crossing_its_top_per_molecule_per_second": {"r²SCAN+rVV10": [-2.6, 0.7, 3.0], "rev-vdW-DF2": [0.5, 3.2, 5.1], "optB88-vdW": [1.0, 3.7, 5.5], "spread": [3.6, 3.0, 2.5]}, "notes_on_the_results": {"doubts": ["By r²SCAN+rVV10 at 250 °C its product mostly falls back, so its rate of crossing is an upper limit on its decomposing by this path.", "In CH₃O₃S* → CH₃* + O₃S* nothing was followed to the gas. Its products lie where the path ended, which may be far above their lowest places. So the molecule may decompose nearly as fast as it crosses that top."]}}, "loss_by_H₂O": {"equation": "CH₃O₃S* + H₂O → MeSO₃H + OH*", "doubts": ["Some of these results are doubtful; see the notes after them."], "reaction_energy_with_the_by_product_in_the_gas_eV": {"r²SCAN+rVV10": 1.33, "rev-vdW-DF2": 1.32, "optB88-vdW": 1.34, "spread": "0.02 eV (2%)"}, "vibrations": "calculated", "log10_rate_per_molecule_per_second": {"r²SCAN+rVV10": [-21.2, -16.9, -13.9], "rev-vdW-DF2": [-25.8, -20.6, -17.0], "optB88-vdW": [-23.6, -18.8, -15.5], "spread": [4.6, 3.7, 3.1]}, "notes_on_the_results": {"doubts": ["The layer is crowded, in that its weakest molecule gains 1.0 eV less than a lone one in r²SCAN+rVV10. Any one molecule's loss can relieve that, so a fast loss may only thin the layer."]}}}, "HfO₂": {"form": "a layer of CH₃SO₃ from MeSO₃H, held by O–Hf bonds, in place of some of the face's OH (MeSO₃H + OH* → CH₃SO₃* + H₂O)", "molecules_in_the_cell": 5, "molecules_per_nm2": 4.2, "height_Å": 2.7, "bonds_to_the_face": {"O–Hf": {"for_each_molecule": 2.4, "mean_Å": 2.3}, "S–Hf": {"for_each_molecule": 0.2, "mean_Å": 3.12}}, "hydrogen_bonds": {"the face's O–H to its O": {"for_each_molecule": 0.2, "mean_Å": 1.81}}, "share_of_the_face_hidden_from_above": 0.82, "widest_opening_from_above_Å": 2.7, "widest_opening_with_one_missing_Å": 3.2, "face's_protons_left_in_the_cell": {"O–H": 3}, "energy_of_adding_the_first_eV": {"r²SCAN+rVV10": -1.36, "rev-vdW-DF2": -1.18, "optB88-vdW": -1.28, "HSE06-D3(BJ)": -1.43, "ωB97M-V": -1.42, "spread": "0.25 eV (18%)"}, "loss_by_heat": {"equation": "CH₃O₃S* + H* → MeSO₃H", "doubts": ["Some of these results are doubtful; see the notes after them."], "reaction_energy_with_the_by_product_in_the_gas_eV": {"r²SCAN+rVV10": 2.39, "rev-vdW-DF2": 2.01, "optB88-vdW": 2.21, "HSE06-D3(BJ)": 2.38, "ωB97M-V": 2.52, "spread": "0.51 eV (21%)"}, "vibrations": "calculated", "log10_rate_per_molecule_per_second": {"r²SCAN+rVV10": [-3.5, 0.1], "rev-vdW-DF2": [-4.2, 0.2, 3.1], "optB88-vdW": [-6.6, -1.7, 1.5], "HSE06-D3(BJ)": [-8.6, -3.4, 0.1], "ωB97M-V": [-10.2, -4.7, -1.0]}, "notes_on_the_results": {"doubts": ["Its saddle is that of one stage of the reaction, and wasn't joined to the reactants and the product, so a higher one may lie on the way.", "The layer is crowded, in that its weakest molecule gains 0.9 eV less than a lone one in r²SCAN+rVV10. Any one molecule's loss can relieve that, so a fast loss may only thin the layer."]}}, "loss_by_H₂O": {"equation": "CH₃O₃S* + H₂O → MeSO₃H + OH*", "doubts": ["Some of these results are doubtful; see the notes after them."], "reaction_energy_with_the_by_product_in_the_gas_eV": {"r²SCAN+rVV10": 0.98, "rev-vdW-DF2": 0.66, "optB88-vdW": 0.83, "HSE06-D3(BJ)": 0.96, "ωB97M-V": 1.19, "spread": "0.53 eV (54%)"}, "vibrations": "calculated", "log10_rate_per_molecule_per_second": {"r²SCAN+rVV10": [-17.5, -13.5, -11.0], "rev-vdW-DF2": [-14.0, -11.4], "optB88-vdW": [-17.0, -13.3], "HSE06-D3(BJ)": [-18.8, -14.8], "ωB97M-V": [-18.7, -14.5, -11.8]}, "notes_on_the_results": {"doubts": ["Its saddle is that of one stage of the reaction, and wasn't joined to the reactants and the product, so a higher one may lie on the way.", "The layer is crowded, in that its weakest molecule gains 0.9 eV less than a lone one in r²SCAN+rVV10. Any one molecule's loss can relieve that, so a fast loss may only thin the layer."]}}}}, "precursor_on_a_full_layer": {"Ru(0001)": {"note": "These take the layer as given, though r²SCAN+rVV10 doesn't show it to stay at 250 or 350 °C.", "whole_molecule": {"held_by": "no bond or hydrogen bond, going by distances", "shortest_distances_Å": {"its H to an inhibitor's O": 2.36}, "height_of_its_Hf_above_the_undisturbed_layer's_highest_heavy_atom_Å": 3.8, "bader_charge_of_the_bound_molecule_e": 0.01, "binding_energy_eV": {"r²SCAN+rVV10": -0.77, "rev-vdW-DF2": -0.64, "optB88-vdW": -0.92, "spread": "0.28 eV (36%)"}, "vibrations": "estimated", "desorption": {"log10_prefactor_per_second_at_250_C": 19.1, "log10_rate_constant_per_second": {"r²SCAN+rVV10": [11.3, 12.8, "at once"], "rev-vdW-DF2": [12.8, "at once", "at once"], "optB88-vdW": [9.5, 11.4, 12.6], "spread": [3.3, null, null]}}}, "fastest_reaction_by_r²SCAN+rVV10_at_250_C": {"equation": "HfCp(NMe₂)₃ → C₁₁H₂₂HfN₃* + H*, by C–H scission", "doubts": ["Its way in between the inhibitors wasn't followed all the way from the gas, and may have a higher point.", "Some of these results are doubtful; see the notes after them."], "sort": "scission of one of its C–H bonds", "lengths_at_its_top_Å": {"C–H, parting": 1.4}, "vibrations": "estimated", "log10_prefactor_per_second_at_250_C": 10.0, "notes_on_the_results": {"doubts": ["By r²SCAN+rVV10 at 250 °C its H could return within a second, so its rate holds only if that H is carried off.", "Its product is a neutral HfC₁₂H₂₅N₃SO₃ with no bond to the face or the layer, which could desorb. That wasn't calculated, so its rate isn't that of anything's staying, and leaves out any escape before that product falls back.", "The search moved inhibitors by up to 5.8 Å across the face, and the energies include that. No barrier to those moves was calculated, so the layer may block more than this shows.", "Other bonds changed too, or an inhibitor was pushed up, and the energies include that."]}}}, "HfO₂": {"note": "These take the layer as given, though r²SCAN+rVV10 doesn't show it to stay at 350 °C.", "not_searched": ["The clean face's reaction O–H* + HfCp(NMe₂)₃ → O–Hf(NMe₂)₃* + CpH wasn't searched here.", "The clean face's reaction HfCp(NMe₂)₃ → Hf(C₅H₅)(NMe₂)₂* + NMe₂* wasn't searched here."], "whole_molecule": {"held_by": "no bond or hydrogen bond, going by distances", "shortest_distances_Å": {"its H to an inhibitor's O": 2.36}, "height_of_its_Hf_above_the_undisturbed_layer's_highest_heavy_atom_Å": 2.4, "bader_charge_of_the_bound_molecule_e": 0.02, "binding_energy_eV": {"r²SCAN+rVV10": -0.77, "optB88-vdW": -0.99, "HSE06-D3(BJ)": -0.87, "ωB97M-V": -0.89}, "vibrations": "estimated", "desorption": {"log10_prefactor_per_second_at_250_C": 19.1, "log10_rate_constant_per_second": {"r²SCAN+rVV10": [11.3, 12.8, "at once"], "rev-vdW-DF2": [12.4, "at once", "at once"], "optB88-vdW": [8.6, 10.6, 12.0], "HSE06-D3(BJ)": [10.0, 11.8, 13.0], "ωB97M-V": [11.6, 12.8]}}}, "other_reactions": [{"equation": "O–H* + HfCp(NMe₂)₃ → O–Hf(C₅H₅)(NMe₂)₂* + HNMe₂", "doubts": ["Its way in between the inhibitors wasn't followed all the way from the gas, and may have a higher point.", "Some of these results are doubtful; see the notes after them."], "r²SCAN+rVV10": {"reaction_energy_with_the_by_product_in_the_gas_eV": 0.47}, "notes_on_the_results": {"doubts": ["Its saddle wasn't followed down to the reactants and the products.", "Its product is a neutral HfC₉H₁₈N₂O with no bond to the face or the layer, which could desorb. That wasn't calculated, so its rate isn't that of anything's staying, and leaves out any escape before that product falls back.", "The search moved inhibitors by up to 2.2 Å across the face, and the energies include that. No barrier to those moves was calculated, so the layer may block more than this shows.", "The search drew one of the face's own O atoms 2.9 Å up in the products, and the energies include that. No barrier to that was calculated.", "Other bonds changed too, or an inhibitor was pushed up, and the energies include that."]}}]}}, "precursor_on_a_layer_with_one_molecule_missing": {"Ru(0001)": {"note": "These take the layer as given, though r²SCAN+rVV10 doesn't show it to stay at 250 or 350 °C.", "whole_molecule": {"held_by": "no bond or hydrogen bond, going by distances", "shortest_distances_Å": {"its H to an inhibitor's H": 2.09}, "height_of_its_Hf_above_the_undisturbed_layer's_highest_heavy_atom_Å": 3.3, "bader_charge_of_the_bound_molecule_e": 0.02, "binding_energy_eV": {"r²SCAN+rVV10": -0.72, "rev-vdW-DF2": -0.57, "optB88-vdW": -0.87, "spread": "0.30 eV (42%)"}, "vibrations": "estimated", "desorption": {"log10_rate_constant_per_second": {"r²SCAN+rVV10": [11.9, "at once", "at once"], "rev-vdW-DF2": ["at once", "at once", "at once"], "optB88-vdW": [10.1, 11.8, 13.0]}}}, "fastest_reaction_by_r²SCAN+rVV10_at_250_C": {"equation": "HfCp(NMe₂)₃ → C₁₁H₂₂HfN₃* + H*, by C–H scission", "doubts": ["Some of these results are doubtful; see the notes after them."], "sort": "scission of one of its C–H bonds", "lengths_at_its_top_Å": {"C–H, parting": 1.57}, "vibrations": "estimated", "log10_prefactor_per_second_at_250_C": 10.4, "notes_on_the_results": {"doubts": ["Its product is a neutral HfC₁₂H₂₅N₃SO₃ with no bond to the face or the layer, which could desorb. That wasn't calculated, so its rate isn't that of anything's staying, and leaves out any escape before that product falls back.", "The search moved inhibitors by up to 2.4 Å across the face, and the energies include that. No barrier to those moves was calculated, so the layer may block more than this shows."]}}}, "HfO₂": {"note": "These take the layer as given, though r²SCAN+rVV10 doesn't show it to stay at 350 °C.", "not_searched": ["The clean face's reaction O–H* + HfCp(NMe₂)₃ → O–Hf(NMe₂)₃* + CpH wasn't searched here.", "The clean face's reaction HfCp(NMe₂)₃ → Hf(C₅H₅)(NMe₂)₂* + NMe₂* wasn't searched here."], "whole_molecule": {"held_by": "no bond or hydrogen bond, going by distances", "shortest_distances_Å": {"its N to an inhibitor's H": 2.31}, "height_of_its_Hf_above_the_undisturbed_layer's_highest_heavy_atom_Å": 1.6, "bader_charge_of_the_bound_molecule_e": 0.03, "binding_energy_eV": {"r²SCAN+rVV10": -0.92, "rev-vdW-DF2": -0.74, "optB88-vdW": -1.13, "HSE06-D3(BJ)": -1.05, "ωB97M-V": -1.04, "spread": "0.39 eV (42%)"}, "vibrations": "estimated", "desorption": {"log10_prefactor_per_second_at_250_C": 19.1, "log10_rate_constant_per_second": {"r²SCAN+rVV10": [9.5, 11.3, 12.6], "rev-vdW-DF2": [11.6, "at once", "at once"], "optB88-vdW": [7.0, 9.3, 10.9], "HSE06-D3(BJ)": [7.9, 10.1, 11.5], "ωB97M-V": [8.1, 10.2, 11.6], "spread": [4.6, null, null]}}}, "fastest_reaction_by_r²SCAN+rVV10_at_250_C": {"equation": "O–H* + HfCp(NMe₂)₃ → O–Hf(C₅H₅)(NMe₂)₂* + HNMe₂", "doubts": ["Some of these results are doubtful; see the notes after them."], "sort": "exchange of its NMe₂ with the face's O–H", "lengths_at_its_top_Å": {"O–H, parting": 1.73, "H–N, forming": 1.03, "Hf–O, forming": 2.55}, "vibrations": "estimated", "notes_on_the_results": {"doubts": ["Its saddle is so flat that the precursor's and the reacting atoms' vibrations show no unstable mode, so it may be only a shoulder.", "The search met a form of the layer that lies 0.36 eV below the one that it was given, and its energies count from that.", "Other bonds changed too, or an inhibitor was pushed up, and the energies include that."]}}, "notes_on_the_results": {"doubts": ["The search met a form of the layer that lies 0.36 eV below the one that it was given, and its energies count from that."]}}}, "comparison": {"about": "These are calculated steps on ideal slabs, and no forecast of whether or where a film grows, even where the methods agree. A rule that we built on such steps called 22 of 50 published cases of selective deposition rightly (44%), where always saying “no selectivity” gets 25. What follows comes from the same states as the rates above. The precursor's uptake is how often an empty site gains it for at least a second. Where the bound molecule stays that long, every collision is assumed to count, less any that a calculated saddle before that state turns back. Otherwise it's the collisions times the chance of its likeliest reaction that leaves its central atom there. It has a range where a product can fall back or carry that atom off, or where the whole molecule, if it ignored its neighbours, would fill most sites but leaves within a second, as the further step that uses that state up takes a second or no time. Where r²SCAN+rVV10 has a by-product leave within that second, its calculated exit is the further step, and gives no range. By our own criterion the inhibitor stays where a lone molecule takes the layer's form within 100 s at 100 Pa, and then can't return to the gas within a second. A form that loses an H to a metal, or an acidic one to a bare metallic nitride's N or a metal's adsorbed O (whose hop to the metal is assumed), stays instead unless it's over 0.2 eV uphill in free energy, with that H adsorbed or gone as H₂ at 0.1 Pa, and always where we lack the H's energy. The layer is then taken to be complete, unless heat removes one of its molecules, or takes one over the top of a scission on a metal (other than a β hydrogen's), within a second, which may only thin it, and the precursor then has no rate. Nor has it where a form that wouldn't last crosses such a top, or loses one of two fragments other than H, sooner than it returns to the gas. Otherwise, where no form stays the surface is taken to be clean, though a few molecules may still break there, and where only another form does, whose layer wasn't calculated, the precursor has no rate. A layer is full by our own cut-off on what a further molecule gains, and a missing molecule's site is as it was before the inhibitor came. Further bonds, cross-links and reactions of a molecule's leftover ligands are left out, and only a few sorts of loss were searched. A form that has given off a by-product is assumed not to return, though on a hydroxylated oxide it might, by taking a neighbouring OH's proton.", "the_inhibitor's_fate": {"Ru(0001)": {"note": "These leave out a possible way of decomposing, which wasn't searched.", "r²SCAN+rVV10": ["stays", "thins or decomposes", "thins or decomposes"], "rev-vdW-DF2": ["thins or decomposes", "thins or decomposes", "thins or decomposes"], "optB88-vdW": ["thins or decomposes", "thins or decomposes", "thins or decomposes"]}, "HfO₂": {"r²SCAN+rVV10": ["stays", "stays", "thins or decomposes"], "rev-vdW-DF2": ["stays", "thins or decomposes", "thins or decomposes"], "optB88-vdW": ["stays", "stays", "thins or decomposes"], "HSE06-D3(BJ)": ["stays", "stays", "thins or decomposes"], "ωB97M-V": ["stays", "stays", "stays"]}}, "log10_of_the_precursor's_uptake_on_Ru(0001)_over_that_on_HfO₂": {"without the inhibitor": {"r²SCAN+rVV10": [0.0, 0.0, 0.0], "rev-vdW-DF2": [0.0, 0.0, 0.3], "optB88-vdW": [0.0, 0.0, 0.0], "spread": [0.0, 0.0, 0.3]}}, "at_250_C": {"without the inhibitor": "By r²SCAN+rVV10, on Ru(0001) the precursor binds by 3.5 eV and stays, and is assumed to be taken up at every collision, which is an upper limit, as any barrier on its way in is left out. On HfO₂ the precursor is taken up by reacting (O–H* + HfCp(NMe₂)₃ → O–Hf(C₅H₅)(NMe₂)₂* + HNMe₂), at about 10^4 s⁻¹. Its calculated uptake is within tenfold on the two by all 3 methods. It's over 1 s⁻¹ on both by all 3 methods."}}, "run_times": {"about": "Measured hours of all the calculations that this pair draws on, most of which other records share. A card is a GPU.", "programs": ["dft", "dft", "PET-MAD-S 1.6.0", "dft-python", "simple-dftd3 1.7"], "r²SCAN+rVV10": {"core_hours": 2394.98, "card_hours": 0.13}, "rev-vdW-DF2": {"core_hours": 308.45}, "optB88-vdW": {"core_hours": 339.13}, "HSE06-D3(BJ)": {"core_hours": 69.68, "card_hours": 0.25}, "ωB97M-V": {"core_hours": 371.97, "card_hours": 0.54}, "searches, and other runs": {"core_hours": 1187.88, "card_hours": 0.43}}}